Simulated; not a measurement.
{"series": "Loss of a proton from M(III) with 2 × 5-aminotetrazolate, at a net charge of +1", "what_changes": "the element M", "about": "These values are gathered from the members' own records, and the series may have further members that aren't given here. A pair of members is compared in the methods that have both. The methods disagree on it if two put it in opposite orders, each by more than any stated margin, and it's otherwise too close to tell if one is within that margin. Signs are counted likewise. A percentage is null where the mean size is within the margin. Agreement between methods doesn't show that they're right.", "quantities": [{"quantity": "pKa, with 12 outer waters", "methods_and_checks": ["Single points in def2-TZVPD and SMD water, with any CCSD(T) in a local approximation (DLPNO) and near its basis limit, on B3LYP-D4's structures and vibrations of the lowest forms that a learned potential proposed, at 25 °C. Any CCSD(T) has ωB97M-V's outer waters. All methods share their arrangements, which scatter by about 6 kJ/mol a solute, so small differences between members may be chance. Against 183 pKa values of complexes and oxoacids that were measured, or follow from measured constants, ωB97M-V's values with 12 outer waters were 1.6 powers of ten off on average (26% of their mean size), with a mean error of −0.3. The other methods' average misses were: PBE0-D3(BJ) 2.2, r²SCAN-D4 2.6, CCSD(T) 2.1 (on 81). Between like-charged cases that differ only in the ion or the ligand, the 1548 changes were off by 55% of their measured mean size, and 90% of the 1221 of a power of ten or more had the right sign. Within one oxidation state, the 563 changes were off by 80% of their measured mean size, and 85% of the 362 of a power of ten or more had the right sign. The check of ωB97M-V, whose marks were 2 powers of ten, 50% and 85%, was missed. "], "members": [{"member": "Fe", "note": "[Fe(CH₃N₅)₂(OH)₂(H₂O)₂]⁺ ⇌ [Fe(CH₂N₅)(CH₃N₅)(OH)₂(H₂O)₂] + H⁺.", "ωB97M-V": 3.9, "PBE0-D3(BJ)": 3.2, "r²SCAN-D4": 3.3}, {"member": "Ga", "note": "[Ga(CH₃N₅)₂(OH)₂(H₂O)₂]⁺ ⇌ [Ga(CH₂N₅)(CH₃N₅)(OH)₂(H₂O)] + H₂O + H⁺. Its record lists a doubt.", "ωB97M-V": 4.9, "PBE0-D3(BJ)": 2.5, "r²SCAN-D4": 4.1}, {"member": "Ru", "note": "[Ru(CH₃N₅)₂(OH)₂(H₂O)₂]⁺ ⇌ [Ru(CH₂N₅)(CH₃N₅)(OH)₂(H₂O)₂] + H⁺.", "ωB97M-V": 3.3, "PBE0-D3(BJ)": 0.2, "r²SCAN-D4": 0.9}, {"member": "In", "note": "[In(CH₂N₅)(CH₃N₅)(OH)(H₂O)₃]⁺ ⇌ [In(CH₂N₅)₂(OH)(H₂O)₃] + H⁺.", "ωB97M-V": 7.2, "PBE0-D3(BJ)": 6.5, "r²SCAN-D4": 6.3}], "agreement": {"margin": 0.5, "all methods": {"on_each_member's_sign": {"agree": 3, "disagree": 0, "too_close_to_tell": 1}, "on_each_pair's_order": {"agree": 5, "disagree": 1}}, "PBE0-D3(BJ) against ωB97M-V": {"on_each_member's_sign": {"agree": 3, "disagree": 0, "too_close_to_tell": 1}, "on_each_pair's_order": {"agree": 5, "disagree": 1}, "mean_difference": -1.73, "mean_absolute_difference_as_percent_of_the_mean_size": 35.8, "mean_absolute_difference_in_changes_between_members_as_percent_of_their_mean_size": 70.1}, "r²SCAN-D4 against ωB97M-V": {"on_each_member's_sign": {"agree": 4, "disagree": 0}, "on_each_pair's_order": {"agree": 6, "disagree": 0}, "mean_difference": -1.18, "mean_absolute_difference_as_percent_of_the_mean_size": 24.4, "mean_absolute_difference_in_changes_between_members_as_percent_of_their_mean_size": 43.3}}}, {"quantity": "pKa, with no outer waters", "methods_and_checks": ["Single points in def2-TZVPD and SMD water, with any CCSD(T) in a local approximation (DLPNO) and near its basis limit, on B3LYP-D4's structures and vibrations of the lowest forms that a learned potential proposed, at 25 °C. Each species' form was chosen by ωB97M-V, allowing for outer waters, and so needn't be its lowest without them, or in another method. Against 184 pKa values of complexes and oxoacids that were measured, or follow from measured constants, ωB97M-V's values with no outer waters were 3.7 powers of ten off on average (61% of their mean size), with a mean error of −1.6. The other methods' average misses were: PBE0-D3(BJ) 3.7, r²SCAN-D4 3.6, LC-ωPBE-D3(BJ) 3.8, CCSD(T) 4.3 (on 98). Between like-charged cases that differ only in the ion or the ligand, the 1583 changes were off by 91% of their measured mean size, and 87% of the 1256 of a power of ten or more had the right sign. Within one oxidation state, the 564 changes were off by 118% of their measured mean size, and 85% of the 363 of a power of ten or more had the right sign. The check of ωB97M-V, whose marks were 2 powers of ten, 50% and 85%, was missed. "], "members": [{"member": "Fe", "note": "[Fe(CH₃N₅)₂(OH)₂(H₂O)₂]⁺ ⇌ [Fe(CH₂N₅)(CH₃N₅)(OH)₂(H₂O)₂] + H⁺.", "ωB97M-V": 3.0, "PBE0-D3(BJ)": 6.2, "r²SCAN-D4": 4.7, "LC-ωPBE-D3(BJ)": 6.9}, {"member": "Ga", "note": "[Ga(CH₃N₅)₂(OH)₂(H₂O)₂]⁺ ⇌ [Ga(CH₂N₅)(CH₃N₅)(OH)₂(H₂O)] + H₂O + H⁺. Its record lists a doubt.", "ωB97M-V": 0.6, "PBE0-D3(BJ)": 3.4, "r²SCAN-D4": 3.7, "LC-ωPBE-D3(BJ)": 3.2}, {"member": "Ru", "note": "[Ru(CH₃N₅)₂(OH)₂(H₂O)₂]⁺ ⇌ [Ru(CH₂N₅)(CH₃N₅)(OH)₂(H₂O)₂] + H⁺.", "ωB97M-V": 3.7, "PBE0-D3(BJ)": 6.9, "r²SCAN-D4": 5.1, "LC-ωPBE-D3(BJ)": 7.5}, {"member": "In", "note": "[In(CH₂N₅)(CH₃N₅)(OH)(H₂O)₃]⁺ ⇌ [In(CH₂N₅)₂(OH)(H₂O)₃] + H⁺.", "ωB97M-V": 3.4, "PBE0-D3(BJ)": 6.2, "r²SCAN-D4": 5.1, "LC-ωPBE-D3(BJ)": 7.0}], "agreement": {"margin": 0.5, "all methods": {"on_each_member's_sign": {"agree": 4, "disagree": 0}, "on_each_pair's_order": {"agree": 3, "disagree": 0, "too_close_to_tell": 3}}, "PBE0-D3(BJ) against ωB97M-V": {"on_each_member's_sign": {"agree": 4, "disagree": 0}, "on_each_pair's_order": {"agree": 4, "disagree": 0, "too_close_to_tell": 2}, "mean_difference": 3.0, "mean_absolute_difference_as_percent_of_the_mean_size": 112.1, "mean_absolute_difference_in_changes_between_members_as_percent_of_their_mean_size": 16.5}, "r²SCAN-D4 against ωB97M-V": {"on_each_member's_sign": {"agree": 4, "disagree": 0}, "on_each_pair's_order": {"agree": 3, "disagree": 0, "too_close_to_tell": 3}, "mean_difference": 1.97, "mean_absolute_difference_as_percent_of_the_mean_size": 73.8, "mean_absolute_difference_in_changes_between_members_as_percent_of_their_mean_size": 52.6}, "LC-ωPBE-D3(BJ) against ωB97M-V": {"on_each_member's_sign": {"agree": 4, "disagree": 0}, "on_each_pair's_order": {"agree": 4, "disagree": 0, "too_close_to_tell": 2}, "mean_difference": 3.48, "mean_absolute_difference_as_percent_of_the_mean_size": 129.9, "mean_absolute_difference_in_changes_between_members_as_percent_of_their_mean_size": 42.3}}}]}